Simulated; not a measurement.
{"formula": "Cs4Mn3SnCl12", "space_group": "Im-3m", "property": "magnetic ground state among collinear orders", "method": {"name": "r²SCAN+U+rVV10 (U = 1.7 eV on Mn)", "program": "dft", "known_error": "On oxides and halides with a U in our tests, it told rightly whether a magnet has a net moment or is an antiferromagnet in 158 of 184, missed measured ordered moments by 0.3 μB on average, and gave an order to 10 of 11 that really have none. Its competing phases and elements may have used any of our builds. Put on one zero, their energies agreed within 0.13 meV per atom in nine of ten, but about one magnetic run in fifty ended in another state."}, "notes": ["The moments are spins alone, and a site's is that within a sphere whose radius is about 0.4 of its atom's shortest bond.", "The values with spin–orbit coupling rest on a further run, with no atom moved and the spins started along c. All the others leave it out.", "In our tests on five chlorides and bromides, the gap in r²SCAN with a U was up to 1.5 eV too narrow.", "With spin–orbit coupling a gap in r²SCAN+U+rVV10 is usually too narrow, so it needn't be nearer the real one than the gap without."], "caution": "Some of these results are doubtful; see the notes after them.", "values": {"magnetic_order": "antiferromagnetic", "kind_of_order_is_decided_in_this_method": true, "net_moment_μB_per_formula_unit": 0.0, "site_moments_μB": {"Mn": [4.43, -4.43]}, "with_spin_orbit": {"sizes_of_spin_moments_μB": {"Mn": 4.43}}, "without_it_on_the_same_k_points": {"sizes_of_spin_moments_μB": {"Mn": 4.43}}, "list_of_orders": [{"order": "the ground state's order (spins opposed in all of the Mn–Mn pairs at 5.20 Å)", "energy_meV_per_magnetic_atom": -18.4}, {"order": "spins opposed in 2/3 of the Mn–Mn pairs at 5.20 Å", "energy_meV_per_magnetic_atom": -11.9}, {"order": "spins opposed in 1/3 of the Mn–Mn pairs at 5.20 Å", "energy_meV_per_magnetic_atom": -6.0}, {"order": "parallel spins", "energy_meV_per_magnetic_atom": 0}]}, "structure": {"cell": {"a": 10.399}, "sites": [["Cs", "8c", 0.25, 0.25, 0.25], ["Mn", "6b", 0, 0.5, 0.5], ["Sn", "2a", 0, 0, 0], ["Cl", "12d", 0.25, 0, 0.5], ["Cl", "12e", 0.2638, 0, 0]], "relaxed_in": "r²SCAN+U+rVV10 (U = 1.7 eV on Mn)", "starting_structure": "a calculated one from the Alexandria database"}, "ground_state": {"method": "r²SCAN+U+rVV10", "program": "dft", "energy_above_hull_meV_per_atom": 15}, "notes_on_the_results": {"notes": ["By their coarse meshes of k-points, the list's energies can be several meV off.", "Spins are opposed in all of the Mn–Mn pairs at 5.20 Å and in none at 7.35 Å. The spins form alternating (111) layers, 3.0 Å apart. The pairs that Cl bridges at over 140° are Mn–Cl–Mn at 5.20 Å (180°), all opposed.", "This is the lowest state found from four collinear starts. The list's distances and energies, per Mn, are from rougher runs with fewer k-points, on the structure relaxed from parallel spins. With the full k-points, and relaxed only where that promised a gain, this state lies 18.4 meV per Mn below parallel spins. Relaxing this order promised next to no gain, so its structure is the one to which the parallel start relaxed.", "The ground state's band edges weren't searched for again with spin–orbit coupling, so its gap with that may be too wide."]}}